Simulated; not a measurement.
{"formula": "AgAl2O2(PO4)", "space_group": "C2/c", "property": "Bader charges", "method": {"name": "r²SCAN, with Bader's analysis of the density", "program": "our DFT code", "known_error": "In our tests on over 100 crystals, our DFT code's and VASP's mean charges of an element differed by 0.01 e in the median, and by about 0.3 e at most, in perchlorates, where our DFT code's match a calculation with all the electrons."}, "notes": ["Sites are numbered by element in the order of the structure's list, and are given only where an element's atoms differ by 0.05 e or more.", "A Bader charge is not an oxidation state: in a salt it's usually smaller, and in an alloy it also counts how the atoms share the space.", "Our own script averages the atoms' charges, and gives any maximum of the density on a bond between two like atoms of a non-metal or metalloid to those atoms.", "The remaining notes are on the crystal's structure and ground state.", "r²SCAN puts Cu's and Ag's filled d levels too high, so such a compound's gap is typically 0.8 to 1.5 eV too narrow, and can close."], "structure": {"cell": {"a": 8.446, "b": 10.859, "c": 5.694, "beta": 113.92}, "sites": [["Ag", "4e", 0, 0.1016, 0.25], ["Al", "8f", 0.1278, 0.4224, 0.1531], ["P", "4e", 0, 0.8032, 0.25], ["O", "8f", 0.0831, 0.2733, 0.9942], ["O", "8f", 0.1242, 0.4486, 0.4607], ["O", "8f", 0.1344, 0.1106, 0.7147]], "relaxed_in": "r²SCAN", "starting_structure": "a calculated one from the Alexandria database"}, "values": {"mean_charges_e": {"Ag": 0.73, "Al": 2.59, "P": 3.91, "O": -1.64}, "charges_of_unlike_sites_e": {"O1": -1.62, "O2": -1.7, "O3": -1.59}, "mean_basin_volumes_Å3": {"Ag": 19.7, "Al": 3.4, "P": 2.7, "O": 15.0}}, "ground_state": {"method": "r²SCAN", "program": "our DFT code", "energy_above_hull_meV_per_atom": 78, "magnetic_order": "none"}, "run_times": {"this_property": ["Our DFT code, r²SCAN single point with Bader charges (20 atoms, 175 k-points): 13 s on 16 vCPUs (AMD EPYC)."]}}